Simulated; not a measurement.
{"material": "amorphous Y₂O₃ on GaP", "family": "amorphous insulators on silicon, germanium and other cubic channels", "design": {"channel": "GaP", "host": "Y", "guest": null, "share": 0.2, "nitrogen": 0}, "what": "one periodic stack of amorphous Y₂O₃ and GaP(001), with two interfaces", "formula": "Ga48Y46O81P40", "method": "A stack is periodic, with two abrupt interfaces on GaP(001), and has no native oxide, interlayer, hydrogen or fixed charge. Both of the channel's faces end in Ga. The insulator has just enough extra anions to take the electrons of the faces' cut bonds. The insulator was melted and quenched between the faces by the learned potential PET-MAD, with every mass set to 25 u, under restraints that keep the channel whole, its back bonds free of anions, the anions apart and the film unpolarised. Then r²SCAN relaxed it for up to about eight steps at one k-point, with the channel's inner planes held, and lined up the two sides by the potentials at their atoms. The insulator's edges are medians over 6 cells of the glass alone, which PET-MAD quenched and r²SCAN relaxed. They are from PBE0 with 1/ε∞ of exact exchange, in one snapshot of PET-MAD's zero-point and 300 K vibrations. The channel's edges are HSE06's at r²SCAN's lattice, with the valence edge raised as spin–orbit coupling raises r²SCAN's. The code is our DFT code, but for the channel's lattice and spin–orbit shift and the glass's ε∞, which are VASP's.", "check_against_measurements": {"summary": "This method failed its check, against internal photoemission from one group on 12 channels and photoemission from seven groups on silicon. Between channels, a change in the insulator's conduction edge over the channel's valence edge was 0.68 eV off (root mean square), where 0.5 was allowed and predicting no change gives 0.70. A change of insulator was 0.69 eV off for electrons, against 0.64, and 0.87 for holes, against 0.92. Without silica, both were about twice as far off as predicting no change. Against internal photoemission, the conduction edges of insulators other than silica lay 0.5 eV too low on silicon, on average, and 0.5 eV too high on germanium. Barriers for holes were 0.7 eV too high on average, and Al₂O₃'s and HfO₂'s on silicon 0.9 to 2.3 eV too high. Nine of the alloy channels weren't compared, SiGe among them. The channel's gap, which the barrier for electrons subtracts, is unchecked, as are the density, the permittivity and the bonds.", "properties": {}}, "caveats": ["The potential feels no long-range field, and it sets where the ions near the interface end up, and so the interface's dipole. Melting eight pairs again in r²SCAN moved their mean barriers by up to 0.7 eV, and the standard errors leave that out.", "A stack has a gap if r²SCAN gives it over 0.3 eV at its one k-point. The others are averaged in, and the mean is unsound if they are the majority.", "By our own rule, a cell is partly crystallised if its cations' strongest Bragg peak is over half a perfect crystal's. Glassy ones have 0.15 to 0.4 of it, and some lie between.", "The hybrid's gaps of these glasses can miss those of real films by about 2 eV either way. Silica's is 9.9 eV against a measured 8.9 (Afanas'ev and Stesmans, 2000)."], "this_stack": {"electron_barrier_ev": 0.909, "hole_barrier_ev": 2.317, "r2scan_gap_at_one_k_point_ev": 2.337}, "mean_of_all_stacks": {"electron_barrier_ev": 0.975, "hole_barrier_ev": 2.251, "percent_with_a_gap": 100.0}, "partly_crystallised": false, "strongest_bragg_peak_of_the_cations": 0.493, "mean_atom_of_the_channel_faces": {"bonds_to_insulator_anions": 2.0, "bonds_to_insulator_cations": 0.0, "bonds_along_the_face": 0.0, "share_with_under_four_bonds": 0.0}, "largest_force_left_ev_angstrom": 0.031, "quench_ps": 14.1, "structure_from_learned_potential": {"lattice_angstrom": [[10.9, 0.0, 0.0], [0.0, 10.9, 0.0], [0.0, 0.0, 32.919]], "sites_fractional": [["Ga", 0.9998, 0.9645, 0.4106], ["Ga", 0.2399, 0.2784, 0.419], ["Ga", 0.0023, 0.5398, 0.417], ["Ga", 0.2511, 0.7144, 0.4171], ["Ga", 0.5022, 0.0214, 0.4187], ["Ga", 0.7438, 0.2135, 0.4153], ["Ga", 0.4939, 0.4636, 0.4179], ["Ga", 0.7575, 0.7779, 0.4156], ["P", 0.1138, 0.39, 0.3757], ["P", 0.3623, 0.1333, 0.3775], ["P", 0.1405, 0.856, 0.3717], ["P", 0.3866, 0.6083, 0.3746], ["P", 0.6338, 0.3612, 0.3753], ["P", 0.8841, 0.1114, 0.3728], ["P", 0.6163, 0.8849, 0.3751], ["P", 0.8665, 0.6368, 0.373], ["Ga", 0.9998, 0.251, 0.3327], ["Ga", 0.2516, 0.9999, 0.3326], ["Ga", 0.0006, 0.7487, 0.3305], ["Ga", 0.2499, 0.4985, 0.3317], ["Ga", 0.4973, 0.2476, 0.3328], ["Ga", 0.7487, 0.9982, 0.3312], ["Ga", 0.5005, 0.7494, 0.333], ["Ga", 0.7498, 0.4986, 0.3327], ["P", 0.125, 0.125, 0.2897], ["P", 0.375, 0.375, 0.2897], ["P", 0.125, 0.625, 0.2897], ["P", 0.375, 0.875, 0.2897], ["P", 0.625, 0.125, 0.2897], ["P", 0.875, 0.375, 0.2897], ["P", 0.625, 0.625, 0.2897], ["P", 0.875, 0.875, 0.2897], ["Ga", 0.0, 0.0, 0.2483], ["Ga", 0.25, 0.25, 0.2483], ["Ga", 0.0, 0.5, 0.2483], ["Ga", 0.25, 0.75, 0.2483], ["Ga", 0.5, 0.0, 0.2483], ["Ga", 0.75, 0.25, 0.2483], ["Ga", 0.5, 0.5, 0.2483], ["Ga", 0.75, 0.75, 0.2483], ["P", 0.125, 0.375, 0.2069], ["P", 0.375, 0.125, 0.2069], ["P", 0.125, 0.875, 0.2069], ["P", 0.375, 0.625, 0.2069], ["P", 0.625, 0.375, 0.2069], ["P", 0.875, 0.125, 0.2069], ["P", 0.625, 0.875, 0.2069], ["P", 0.875, 0.625, 0.2069], ["Ga", 0.0, 0.25, 0.1656], ["Ga", 0.25, 0.0, 0.1656], ["Ga", 0.0, 0.75, 0.1656], ["Ga", 0.25, 0.5, 0.1656], ["Ga", 0.5, 0.25, 0.1656], ["Ga", 0.75, 0.0, 0.1656], ["Ga", 0.5, 0.75, 0.1656], ["Ga", 0.75, 0.5, 0.1656], ["P", 0.125, 0.125, 0.1242], ["P", 0.375, 0.375, 0.1242], ["P", 0.125, 0.625, 0.1242], ["P", 0.375, 0.875, 0.1242], ["P", 0.625, 0.125, 0.1242], ["P", 0.875, 0.375, 0.1242], ["P", 0.625, 0.625, 0.1242], ["P", 0.875, 0.875, 0.1242], ["Ga", 0.0008, 0.004, 0.0807], ["Ga", 0.2474, 0.251, 0.0795], ["Ga", 0.0003, 0.5055, 0.0821], ["Ga", 0.2524, 0.7477, 0.0825], ["Ga", 0.5028, 0.0024, 0.0803], ["Ga", 0.7529, 0.2483, 0.084], ["Ga", 0.4945, 0.5012, 0.0843], ["Ga", 0.7538, 0.7545, 0.0829], ["P", 0.1207, 0.3875, 0.0372], ["P", 0.3801, 0.1326, 0.037], ["P", 0.1317, 0.8757, 0.0402], ["P", 0.3785, 0.6232, 0.0405], ["P", 0.6254, 0.3786, 0.0467], ["P", 0.882, 0.1424, 0.0376], ["P", 0.6407, 0.8798, 0.0392], ["P", 0.8901, 0.6459, 0.0411], ["Ga", 0.962, 0.3145, 0.9937], ["Ga", 0.2869, 0.9661, 0.001], ["Ga", 0.027, 0.7533, 0.9916], ["Ga", 0.2371, 0.5231, 0.996], ["Ga", 0.5334, 0.2504, 0.9989], ["Ga", 0.7451, 0.0317, 0.9973], ["Ga", 0.5215, 0.7385, 0.0026], ["Ga", 0.7419, 0.5247, 0.0134], ["Y", 0.0539, 0.3384, 0.8816], ["O", 0.5906, 0.8249, 0.7065], ["O", 0.1151, 0.6414, 0.4463], ["O", 0.932, 0.6585, 0.7806], ["O", 0.6019, 0.1054, 0.9796], ["O", 0.377, 0.6488, 0.6266], ["Y", 0.7728, 0.7705, 0.7412], ["Y", 0.0039, 0.5226, 0.5783], ["O", 0.4636, 0.504, 0.7902], ["Y", 0.2722, 0.5143, 0.6773], ["Y", 0.2532, 0.0519, 0.4882], ["O", 0.3682, 0.9782, 0.6978], ["O", 0.1554, 0.4906, 0.7383], ["Y", 0.2763, 0.492, 0.8133], ["O", 0.4102, 0.8526, 0.9773], ["O", 0.1119, 0.6785, 0.5436], ["O", 0.3917, 0.9311, 0.6105], ["Y", 0.7615, 0.3308, 0.8341], ["Y", 0.4764, 0.3064, 0.4993], ["O", 0.8127, 0.036, 0.9443], ["Y", 0.5722, 0.5938, 0.8376], ["O", 0.628, 0.2144, 0.5298], ["Y", 0.6417, 0.1447, 0.9124], ["Y", 0.4917, 0.5724, 0.5788], ["Y", 0.0089, 0.0274, 0.5719], ["Y", 0.0157, 0.2744, 0.6566], ["O", 0.2272, 0.0143, 0.9508], ["Y", 0.5101, 0.7911, 0.4967], ["O", 0.1234, 0.4158, 0.5338], ["O", 0.2103, 0.9946, 0.8197], ["O", 0.1606, 0.2242, 0.4654], ["Y", 0.0291, 0.0566, 0.9372], ["O", 0.3835, 0.5519, 0.8688], ["O", 0.968, 0.8405, 0.9481], ["O", 0.1283, 0.9256, 0.6265], ["Y", 0.0082, 0.0137, 0.8249], ["O", 0.3027, 0.4763, 0.9468], ["Y", 0.9591, 0.9254, 0.6627], ["O", 0.8506, 0.4402, 0.5378], ["O", 0.1147, 0.1764, 0.6031], ["O", 0.1422, 0.6464, 0.9706], ["O", 0.9829, 0.1366, 0.7751], ["O", 0.0293, 0.2565, 0.947], ["O", 0.8361, 0.2199, 0.4615], ["O", 0.9124, 0.4838, 0.4598], ["O", 0.9127, 0.1087, 0.6781], ["O", 0.8903, 0.905, 0.5251], ["Y", 0.7909, 0.8425, 0.9116], ["Y", 0.7387, 0.5472, 0.492], ["Y", 0.1168, 0.2841, 0.7514], ["O", 0.6033, 0.4041, 0.874], ["Y", 0.7722, 0.5415, 0.6461], ["O", 0.1022, 0.5504, 0.8713], ["Y", 0.331, 0.1514, 0.8295], ["O", 0.4711, 0.0243, 0.7994], ["Y", 0.2508, 0.5758, 0.5076], ["O", 0.6421, 0.1671, 0.6119], ["O", 0.8877, 0.8638, 0.4384], ["O", 0.4254, 0.9631, 0.4653], ["O", 0.6232, 0.1184, 0.4428], ["O", 0.9693, 0.3928, 0.8129], ["O", 0.6214, 0.442, 0.6147], ["O", 0.4389, 0.148, 0.8902], ["O", 0.7697, 0.5884, 0.7095], ["Y", 0.7148, 0.4825, 0.9253], ["O", 0.753, 0.6521, 0.8902], ["O", 0.5853, 0.1858, 0.7106], ["Y", 0.2467, 0.3087, 0.577], ["O", 0.2326, 0.6929, 0.7972], ["O", 0.6773, 0.7212, 0.4612], ["O", 0.2572, 0.7034, 0.6985], ["O", 0.2519, 0.3243, 0.8597], ["Y", 0.0366, 0.8172, 0.4923], ["O", 0.1013, 0.968, 0.4557], ["Y", 0.5031, 0.3496, 0.752], ["O", 0.8946, 0.1729, 0.5417], ["Y", 0.4051, 0.9549, 0.9187], ["O", 0.3587, 0.1703, 0.5325], ["O", 0.3213, 0.8171, 0.883], ["O", 0.5526, 0.7852, 0.8177], ["Y", 0.7528, 0.074, 0.5013], ["O", 0.4422, 0.4182, 0.6934], ["O", 0.177, 0.2193, 0.6919], ["Y", 0.2394, 0.6399, 0.9075], ["O", 0.164, 0.9358, 0.5357], ["O", 0.6189, 0.9373, 0.5369], ["O", 0.5584, 0.3258, 0.9489], ["O", 0.7199, 0.1435, 0.8519], ["O", 0.3675, 0.3695, 0.4429], ["O", 0.8863, 0.3955, 0.6222], ["Y", 0.9128, 0.5917, 0.8454], ["O", 0.3425, 0.7102, 0.4638], ["Y", 0.6593, 0.9612, 0.8282], ["Y", 0.2625, 0.0744, 0.6513], ["Y", 0.7589, 0.2933, 0.5773], ["O", 0.8551, 0.8912, 0.8516], ["O", 0.716, 0.3168, 0.7677], ["O", 0.8608, 0.9406, 0.6072], ["Y", 0.4111, 0.3691, 0.9026], ["O", 0.637, 0.6223, 0.9782], ["O", 0.8332, 0.4196, 0.9781], ["O", 0.1555, 0.443, 0.6237], ["Y", 0.8578, 0.4732, 0.7567], ["O", 0.9404, 0.3315, 0.7171], ["O", 0.6081, 0.9427, 0.8987], ["O", 0.7309, 0.9777, 0.7626], ["O", 0.3831, 0.2096, 0.6191], ["O", 0.9479, 0.809, 0.7143], ["O", 0.8615, 0.6602, 0.6035], ["Y", 0.3501, 0.8389, 0.8181], ["O", 0.7441, 0.53, 0.8118], ["O", 0.64, 0.6598, 0.5424], ["O", 0.388, 0.4395, 0.5417], ["O", 0.0359, 0.1275, 0.8762], ["O", 0.3788, 0.7066, 0.542], ["O", 0.8637, 0.4141, 0.8868], ["Y", 0.1101, 0.6887, 0.7458], ["Y", 0.5052, 0.0762, 0.5751], ["Y", 0.5376, 0.2813, 0.6533], ["O", 0.5778, 0.462, 0.4679], ["Y", 0.4172, 0.8009, 0.6725], ["O", 0.318, 0.2869, 0.7788], ["Y", 0.2506, 0.8074, 0.5836], ["Y", 0.9785, 0.3187, 0.4951], ["Y", 0.8199, 0.1605, 0.7359], ["Y", 0.7689, 0.8145, 0.5678], ["Y", 0.535, 0.0058, 0.7346]]}, "structure_after_r2scan": {"lattice_angstrom": [[10.9, 0.0, 0.0], [0.0, 10.9, 0.0], [0.0, 0.0, 32.919]], "sites_fractional": [["Ga", 0.9927, 0.9629, 0.4099], ["Ga", 0.2346, 0.2746, 0.4184], ["Ga", 0.9973, 0.5364, 0.4165], ["Ga", 0.2441, 0.7128, 0.4165], ["Ga", 0.4968, 0.017, 0.4182], ["Ga", 0.737, 0.2103, 0.4147], ["Ga", 0.487, 0.4616, 0.4176], ["Ga", 0.7522, 0.7746, 0.4149], ["P", 0.1107, 0.3887, 0.3753], ["P", 0.3594, 0.1318, 0.3771], ["P", 0.1366, 0.856, 0.3715], ["P", 0.3824, 0.608, 0.3745], ["P", 0.6297, 0.361, 0.3753], ["P", 0.8802, 0.1116, 0.3725], ["P", 0.613, 0.8831, 0.3744], ["P", 0.8632, 0.6348, 0.3724], ["Ga", 0.9981, 0.2498, 0.3323], ["Ga", 0.2497, 0.9983, 0.3323], ["Ga", 0.9985, 0.7471, 0.3303], ["Ga", 0.2483, 0.4971, 0.3316], ["Ga", 0.4956, 0.2464, 0.3327], ["Ga", 0.7468, 0.997, 0.331], ["Ga", 0.4983, 0.7473, 0.3326], ["Ga", 0.7475, 0.4964, 0.3323], ["P", 0.125, 0.125, 0.2897], ["P", 0.375, 0.375, 0.2897], ["P", 0.125, 0.625, 0.2897], ["P", 0.375, 0.875, 0.2897], ["P", 0.625, 0.125, 0.2897], ["P", 0.875, 0.375, 0.2897], ["P", 0.625, 0.625, 0.2897], ["P", 0.875, 0.875, 0.2897], ["Ga", 0.0, 0.0, 0.2483], ["Ga", 0.25, 0.25, 0.2483], ["Ga", 0.0, 0.5, 0.2483], ["Ga", 0.25, 0.75, 0.2483], ["Ga", 0.5, 0.0, 0.2483], ["Ga", 0.75, 0.25, 0.2483], ["Ga", 0.5, 0.5, 0.2483], ["Ga", 0.75, 0.75, 0.2483], ["P", 0.125, 0.375, 0.2069], ["P", 0.375, 0.125, 0.2069], ["P", 0.125, 0.875, 0.2069], ["P", 0.375, 0.625, 0.2069], ["P", 0.625, 0.375, 0.2069], ["P", 0.875, 0.125, 0.2069], ["P", 0.625, 0.875, 0.2069], ["P", 0.875, 0.625, 0.2069], ["Ga", 0.0, 0.25, 0.1656], ["Ga", 0.25, 0.0, 0.1656], ["Ga", 0.0, 0.75, 0.1656], ["Ga", 0.25, 0.5, 0.1656], ["Ga", 0.5, 0.25, 0.1656], ["Ga", 0.75, 0.0, 0.1656], ["Ga", 0.5, 0.75, 0.1656], ["Ga", 0.75, 0.5, 0.1656], ["P", 0.125, 0.125, 0.1242], ["P", 0.375, 0.375, 0.1242], ["P", 0.125, 0.625, 0.1242], ["P", 0.375, 0.875, 0.1242], ["P", 0.625, 0.125, 0.1242], ["P", 0.875, 0.375, 0.1242], ["P", 0.625, 0.625, 0.1242], ["P", 0.875, 0.875, 0.1242], ["Ga", 0.0001, 0.0042, 0.0805], ["Ga", 0.2454, 0.251, 0.0794], ["Ga", 0.0001, 0.5044, 0.0818], ["Ga", 0.251, 0.7478, 0.0823], ["Ga", 0.5009, 0.0029, 0.0802], ["Ga", 0.7516, 0.2492, 0.0834], ["Ga", 0.494, 0.5011, 0.0841], ["Ga", 0.7527, 0.7544, 0.0828], ["P", 0.1165, 0.3838, 0.0364], ["P", 0.376, 0.1305, 0.0368], ["P", 0.1276, 0.873, 0.04], ["P", 0.3743, 0.6207, 0.0401], ["P", 0.6224, 0.3775, 0.0457], ["P", 0.8786, 0.14, 0.037], ["P", 0.6366, 0.8778, 0.0393], ["P", 0.8875, 0.644, 0.0409], ["Ga", 0.9548, 0.3105, 0.9928], ["Ga", 0.2815, 0.964, 0.0005], ["Ga", 0.0215, 0.7498, 0.9911], ["Ga", 0.2322, 0.5203, 0.9954], ["Ga", 0.5283, 0.2466, 0.9985], ["Ga", 0.7401, 0.0274, 0.9971], ["Ga", 0.5168, 0.7366, 0.0025], ["Ga", 0.7388, 0.5242, 0.0123], ["Y", 0.0376, 0.3274, 0.8802], ["O", 0.5733, 0.8143, 0.7049], ["O", 0.1088, 0.639, 0.4458], ["O", 0.9143, 0.6463, 0.7789], ["O", 0.5975, 0.102, 0.9802], ["O", 0.3652, 0.6396, 0.626], ["Y", 0.7584, 0.7581, 0.7399], ["Y", 0.9916, 0.5167, 0.5775], ["O", 0.4471, 0.488, 0.7894], ["Y", 0.2574, 0.5043, 0.676], ["Y", 0.2449, 0.0479, 0.4869], ["O", 0.3521, 0.9694, 0.6966], ["O", 0.1396, 0.4781, 0.7363], ["Y", 0.2595, 0.4783, 0.8123], ["O", 0.405, 0.8512, 0.9773], ["O", 0.0998, 0.6735, 0.5422], ["O", 0.3768, 0.9263, 0.6091], ["Y", 0.7433, 0.3196, 0.8331], ["Y", 0.4639, 0.3037, 0.4987], ["O", 0.8024, 0.0274, 0.9434], ["Y", 0.5544, 0.5811, 0.836], ["O", 0.6143, 0.2095, 0.529], ["Y", 0.6273, 0.1319, 0.912], ["Y", 0.4795, 0.567, 0.5776], ["Y", 0.996, 0.0202, 0.5705], ["Y", 0.9999, 0.2639, 0.6554], ["O", 0.2163, 0.0069, 0.9505], ["Y", 0.5013, 0.7848, 0.4957], ["O", 0.1116, 0.4113, 0.5334], ["O", 0.1933, 0.9821, 0.8191], ["O", 0.1543, 0.2218, 0.4647], ["Y", 0.0176, 0.0489, 0.9364], ["O", 0.3666, 0.5399, 0.8672], ["O", 0.9585, 0.8339, 0.9475], ["O", 0.1144, 0.9175, 0.6249], ["Y", 0.9914, 0.0029, 0.8242], ["O", 0.2937, 0.47, 0.9459], ["Y", 0.946, 0.9146, 0.6613], ["O", 0.8398, 0.4353, 0.5368], ["O", 0.1021, 0.1686, 0.6022], ["O", 0.1363, 0.6424, 0.9701], ["O", 0.9671, 0.1232, 0.7737], ["O", 0.0175, 0.2491, 0.9457], ["O", 0.826, 0.2171, 0.4616], ["O", 0.9064, 0.4812, 0.4594], ["O", 0.8983, 0.0971, 0.6769], ["O", 0.8793, 0.8981, 0.5241], ["Y", 0.7787, 0.8322, 0.9114], ["Y", 0.731, 0.5443, 0.4907], ["Y", 0.0996, 0.2715, 0.75], ["O", 0.5877, 0.3967, 0.873], ["Y", 0.7581, 0.5339, 0.6445], ["O", 0.0856, 0.5381, 0.8701], ["Y", 0.3133, 0.1392, 0.829], ["O", 0.4545, 0.0136, 0.7985], ["Y", 0.2397, 0.5715, 0.5065], ["O", 0.6297, 0.1611, 0.6106], ["O", 0.8817, 0.8611, 0.4374], ["O", 0.4186, 0.9591, 0.4647], ["O", 0.6188, 0.1124, 0.4419], ["O", 0.9528, 0.381, 0.8111], ["O", 0.6081, 0.4345, 0.6133], ["O", 0.4236, 0.1361, 0.8895], ["O", 0.7552, 0.5774, 0.7079], ["Y", 0.7021, 0.4729, 0.9244], ["O", 0.7426, 0.6423, 0.8894], ["O", 0.569, 0.1743, 0.7094], ["Y", 0.2335, 0.3025, 0.5762], ["O", 0.2161, 0.6798, 0.7959], ["O", 0.6715, 0.7188, 0.4606], ["O", 0.2402, 0.6927, 0.6975], ["O", 0.2368, 0.3128, 0.8589], ["Y", 0.0265, 0.813, 0.4906], ["O", 0.0917, 0.9663, 0.4556], ["Y", 0.4846, 0.3348, 0.7509], ["O", 0.8818, 0.1676, 0.5412], ["Y", 0.3904, 0.9429, 0.9175], ["O", 0.3465, 0.1665, 0.5319], ["O", 0.3068, 0.8043, 0.8819], ["O", 0.5341, 0.7737, 0.8172], ["Y", 0.7404, 0.0706, 0.5003], ["O", 0.4247, 0.4051, 0.6927], ["O", 0.1605, 0.2081, 0.6906], ["Y", 0.224, 0.6281, 0.9059], ["O", 0.1534, 0.9313, 0.5344], ["O", 0.6071, 0.9325, 0.5363], ["O", 0.5481, 0.3177, 0.9475], ["O", 0.7009, 0.1329, 0.8508], ["O", 0.3605, 0.368, 0.442], ["O", 0.8728, 0.3888, 0.6211], ["Y", 0.8957, 0.58, 0.8441], ["O", 0.3338, 0.7066, 0.4637], ["Y", 0.6426, 0.949, 0.8275], ["Y", 0.2486, 0.0667, 0.6494], ["Y", 0.7456, 0.2886, 0.5758], ["O", 0.8399, 0.8816, 0.851], ["O", 0.6998, 0.3043, 0.7665], ["O", 0.8488, 0.9334, 0.6057], ["Y", 0.3971, 0.3584, 0.9018], ["O", 0.6324, 0.6209, 0.9776], ["O", 0.8273, 0.4175, 0.9769], ["O", 0.1405, 0.4343, 0.623], ["Y", 0.8398, 0.4605, 0.7556], ["O", 0.9235, 0.3187, 0.716], ["O", 0.5949, 0.9314, 0.8982], ["O", 0.714, 0.9646, 0.7616], ["O", 0.3703, 0.2031, 0.6181], ["O", 0.9321, 0.796, 0.7123], ["O", 0.8485, 0.6541, 0.6028], ["Y", 0.3322, 0.8269, 0.817], ["O", 0.7271, 0.5185, 0.8104], ["O", 0.6282, 0.6549, 0.5411], ["O", 0.3748, 0.4345, 0.5412], ["O", 0.021, 0.1175, 0.8749], ["O", 0.3674, 0.7011, 0.5414], ["O", 0.8469, 0.4023, 0.8851], ["Y", 0.0931, 0.6749, 0.7444], ["Y", 0.4924, 0.072, 0.5737], ["Y", 0.5246, 0.2733, 0.6522], ["O", 0.5685, 0.4593, 0.4684], ["Y", 0.3989, 0.792, 0.6715], ["O", 0.2993, 0.274, 0.778], ["Y", 0.2376, 0.8028, 0.5815], ["Y", 0.9685, 0.315, 0.4942], ["Y", 0.8044, 0.1483, 0.7347], ["Y", 0.7558, 0.8097, 0.5663], ["Y", 0.5192, 0.9943, 0.7335]]}, "definitions": "The barrier for holes is the channel's valence edge less the insulator's, and that for electrons is the insulator's conduction edge less the channel's. By our own rule, the glass's valence edge passes over one filled level for every 20 anions, which in oxides usually puts it 0.2 to 0.7 eV under the highest, and with nitrogen can put it further. Its conduction edge passes over up to as many empty levels that are spread over fewer than ten atoms.", "run_times": ["r²SCAN and HSE06 on the channel's crystal in our DFT code (8 atoms): 15 s on 16 vCPUs (AMD EPYC).", "melt, quench and vibrations of the glass with PET-MAD, 6 runs (100 atoms): 794 to 1,457 s each on 4 vCPUs (AMD EPYC, Intel Xeon).", "r²SCAN relaxation of the glass in our DFT code, 6 runs (100 atoms): 71 to 793 s each on 16 vCPUs (AMD EPYC, Intel Xeon).", "levels of the glass in our DFT code, once with HSE06 and twice with dielectric-dependent PBE0, 6 runs (100 atoms): 268 to 374 s each on 16 vCPUs (AMD EPYC, Intel Xeon).", "melt and quench of the insulator on the channel with PET-MAD, 10 runs (215 atoms): 525 to 1,135 s each on 16 vCPUs (AMD EPYC, Intel Xeon).", "r²SCAN relaxation of the stack in our DFT code, 10 runs (215 atoms): 149 to 387 s each on 16 vCPUs (AMD EPYC, Intel Xeon)."]}